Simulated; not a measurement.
{"formula": "RbBaScSi3O9", "space_group": "P2_1/c", "property": "electric field gradients and quadrupole couplings", "method": {"name": "r²SCAN", "program": "dft", "known_error": "In our tests on 74 crystals, 83 quadrupole couplings of various elements lay typically 10% from the measured ones, and within 25% four times in five, though small ones can be far off."}, "notes": ["The gradients are for atoms at rest. Vzz is the tensor's principal value of largest size. A coupling is the size of eQVzz/h, for the isotope's tabulated quadrupole moment Q (Stone, IAEA, INDC(NDS)-0833, 2021). A site's number counts its element's sites in the structure's order.", "The remaining notes are on the crystal's structure and ground state.", "The gap in r²SCAN is typically 20 to 30% too narrow, by our tests."], "caution": "Some of these results are doubtful; see the notes after them.", "structure": {"cell": {"a": 6.97, "b": 10.226, "c": 13.758, "beta": 120.36}, "sites": [["Rb", "4e", 0.1648, 0.0537, 0.4207], ["Ba", "4e", 0.1711, 0.0588, 0.9122], ["Sc", "4e", 0.4777, 0.5039, 0.7343], ["Si", "4e", 0.1155, 0.2482, 0.6229], ["Si", "4e", 0.2503, 0.7465, 0.816], ["Si", "4e", 0.3698, 0.7357, 0.058], ["O", "4e", 0.0092, 0.2478, 0.2067], ["O", "4e", 0.0998, 0.7149, 0.0048], ["O", "4e", 0.1939, 0.1072, 0.1107], ["O", "4e", 0.2408, 0.6297, 0.7364], ["O", "4e", 0.2793, 0.1275, 0.6536], ["O", "4e", 0.3014, 0.6069, 0.295], ["O", "4e", 0.4097, 0.706, 0.9498], ["O", "4e", 0.44, 0.6132, 0.5899], ["O", "4e", 0.4945, 0.1252, 0.352]], "relaxed_in": "r²SCAN", "starting_structure": "a measured one from the Crystallography Open Database"}, "values": {"sites": {"Rb": {"Vzz_1e21_V_per_m2": 4.91, "asymmetry": 0.51, "isotope": "87Rb", "quadrupole_coupling_size_MHz": 15.9, "highest_NQR_line_MHz": 8.26}, "Ba": {"Vzz_1e21_V_per_m2": 17.5, "asymmetry": 0.39, "isotope": "137Ba", "quadrupole_coupling_size_MHz": 99.7, "highest_NQR_line_MHz": 51.1}, "Sc": {"Vzz_1e21_V_per_m2": -1.11, "asymmetry": 0.16, "Vzz_axis": "at 48° to its shortest bond (to O)", "isotope": "45Sc", "quadrupole_coupling_size_MHz": 5.89, "highest_NQR_line_MHz": 1.26}, "Si1": {"Vzz_1e21_V_per_m2": -4.25, "asymmetry": 0.82}, "Si2": {"Vzz_1e21_V_per_m2": -4.2, "asymmetry": 0.9}, "Si3": {"Vzz_1e21_V_per_m2": -4.08, "asymmetry": 0.9}, "O1": {"Vzz_1e21_V_per_m2": 7.15, "asymmetry": 0.45, "isotope": "17O", "quadrupole_coupling_size_MHz": 4.43, "highest_NQR_line_MHz": 1.28}, "O2": {"Vzz_1e21_V_per_m2": 7.35, "asymmetry": 0.47, "isotope": "17O", "quadrupole_coupling_size_MHz": 4.55, "highest_NQR_line_MHz": 1.31}, "O3": {"Vzz_1e21_V_per_m2": 4.48, "asymmetry": 0.26, "isotope": "17O", "quadrupole_coupling_size_MHz": 2.77, "highest_NQR_line_MHz": 0.822}, "O4": {"Vzz_1e21_V_per_m2": 4.6, "asymmetry": 0.08, "isotope": "17O", "quadrupole_coupling_size_MHz": 2.85, "highest_NQR_line_MHz": 0.852}, "O5": {"Vzz_1e21_V_per_m2": 4.85, "asymmetry": 0.08, "isotope": "17O", "quadrupole_coupling_size_MHz": 3.0, "highest_NQR_line_MHz": 0.899}, "O6": {"Vzz_1e21_V_per_m2": 4.54, "asymmetry": 0.13, "isotope": "17O", "quadrupole_coupling_size_MHz": 2.81, "highest_NQR_line_MHz": 0.84}, "O7": {"Vzz_1e21_V_per_m2": 7.16, "asymmetry": 0.47, "isotope": "17O", "quadrupole_coupling_size_MHz": 4.43, "highest_NQR_line_MHz": 1.28}, "O8": {"Vzz_1e21_V_per_m2": 4.29, "asymmetry": 0.16, "isotope": "17O", "quadrupole_coupling_size_MHz": 2.65, "highest_NQR_line_MHz": 0.792}, "O9": {"Vzz_1e21_V_per_m2": 4.78, "asymmetry": 0.07, "isotope": "17O", "quadrupole_coupling_size_MHz": 2.96, "highest_NQR_line_MHz": 0.886}}}, "ground_state": {"method": "r²SCAN", "program": "dft", "energy_above_hull_meV_per_atom": 0, "magnetic_order": "none"}, "notes_on_the_results": {"notes": ["Where the asymmetry is near 1, Vzz's sign and axis say little."]}, "run_times": {"this_property": ["r²SCAN single point with electric field gradients (60 atoms, 54 k-points): 34 s on 16 vCPUs (AMD EPYC)."]}}